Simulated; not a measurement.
{"formula": "BaPt2SbAs", "space_group": "P2_1/m", "property": "band gap", "method": {"name": "HSE06, without phonons or spin–orbit coupling, but for the values that name the coupling", "program": "dft", "known_error": "In our tests HSE06 closed several narrow gaps, of up to 0.3 eV, and an optical one of 0.75 eV. A zero can also be false where the real crystal has a lower symmetry."}, "values": {"band_gap_eV": 0.0, "band_gap_with_spin_orbit_eV": 0.0}, "structure": {"cell": {"a": 4.73, "b": 4.665, "c": 10.316, "beta": 91.62}, "sites": [["Ba", "2e", 0.2423, 0.25, 0.2621], ["Pt", "2e", 0.254, 0.25, 0.6004], ["Pt", "2e", 0.8027, 0.25, 0.0025], ["Sb", "2e", 0.2874, 0.25, 0.8726], ["As", "2e", 0.7504, 0.25, 0.5002]], "relaxed_in": "r²SCAN", "starting_structure": "a calculated one from the Open Quantum Materials Database"}, "ground_state": {"method": "r²SCAN", "program": "dft", "energy_above_hull_meV_per_atom": 0, "band_gap_eV": 0.0, "band_gap_with_spin_orbit_eV": 0.0, "magnetic_order": "none"}, "notes_on_the_results": {"notes": ["When HSE06 is made self-consistent with spin–orbit coupling, there is still no gap."]}, "run_times": {"this_property": ["HSE06 single point with band energies (10 atoms, 64 k-points, bands at 8 k-points): 30 s on 16 vCPUs (AMD EPYC).", "r²SCAN+SOC single point with band energies (10 atoms, 120 k-points, with a search for the band edges over many further k-points): 30 s on 16 vCPUs (AMD EPYC).", "HSE06+SOC single point with band energies (10 atoms, 64 k-points, bands at 4 k-points): 3.1 min on 32 vCPUs (AMD EPYC).", "Together these used 1.9 vCPU-hours."]}}